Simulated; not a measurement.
{"formula": "Ti2GeO6", "space_group": "P4_2/mnm", "property": "elastic stiffness", "method": {"name": "r²SCAN, from the stresses under small strains with the atoms relaxed, at 0 K", "program": "dft", "known_error": "In our tests of r²SCAN on semiconductors and insulators without moments, the bulk modulus was typically 6% from the measured one (167 crystals), and the shear modulus 4%, mostly too high (57)."}, "notes": ["The remaining notes are on the crystal's structure and ground state.", "The gap in r²SCAN is typically 20 to 30% too narrow, by our tests."], "caution": "Some of these results are doubtful; see the notes after them.", "structure": {"cell": {"a": 4.534, "c": 8.807}, "sites": [["Ti", "4e", 0, 0, 0.3344], ["Ge", "2a", 0, 0, 0], ["O", "4f", 0.2996, 0.2996, 0], ["O", "8j", 0.3077, 0.3077, 0.3385]], "relaxed_in": "r²SCAN", "starting_structure": "a calculated one from the Alexandria database"}, "values": {"bulk_modulus_GPa": null, "shear_modulus_GPa": null, "young_modulus_GPa": null, "poisson_ratio": null, "elastically_stable": null, "elastic_constants_GPa": null, "density_g_per_cm3": 4.85}, "ground_state": {"method": "r²SCAN", "program": "dft", "energy_above_hull_meV_per_atom": 34, "magnetic_order": "none"}, "notes_on_the_results": {"notes": ["Two cells with opposite strains lie on average 0.17 meV per atom lower than they would if their stress were linear in the strain, so the stresses give no reliable elastic constants. That happens where the structure is a shallow saddle at 0 K, so that a small strain of either sign tips its atoms off their places.", "A linear fit to the stresses all the same gives, in GPa, C₁₁ = 285, C₁₂ = 177, C₁₃ = 163, C₃₃ = 517, C₄₄ = 111, C₆₆ = 240 (atoms relaxed under strains of about 1%, x along a and y in the plane of a and b). Hill's mean of those gives a bulk modulus of 226 GPa and a shear modulus of 118 GPa. These numbers may be far off, and don't count as results."]}, "run_times": {"this_property": ["r²SCAN relaxation in a fixed cell for the elastic constants, 4 runs (18 atoms, 100 k-points): from 13 s (5 steps) to 21 s (8 steps) on 16 vCPUs (AMD EPYC), summing to 68 s.", "r²SCAN relaxation in a fixed cell for the elastic constants (18 atoms, 100 k-points, 3 steps): 15 s on 4 vCPUs (AMD EPYC).", "Together these used 19 vCPU-minutes."]}}